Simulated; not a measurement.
{"material": "amorphous Ti₀.₈Al₀.₂O₁.₉ on monolayer MoSe₂", "family": "amorphous insulators on monolayer channels", "design": {"channel": "MoSe2", "host": "Ti", "guest": "Al", "share": 0.2, "nitrogen": 0}, "what": "one cell of amorphous Ti₀.₈Al₀.₂O₁.₉", "formula": "Al8Ti32O76", "method": "Quenched from the melt with the learned potential PET-MAD, which also gave the vibrations, and relaxed with its cell in r²SCAN (our DFT code). The gap with vibrations is from one snapshot, so its difference from the gap at rest is noisy. A gap is at Γ. It passes over one filled level for every 20 anions, and up to as many empty ones that are spread over fewer than ten atoms. The number of empty levels that are passed over is 1 in r²SCAN, 1 in HSE06, and in dielectric-dependent PBE0 1 at rest and 2 in the snapshot. So those four gaps may not all end on the same level. With 1 empty level passed over in each, and the same filled ones, the gaps would be 3.49, 4.73, 5.33 and 4.98 eV. Our DFT code is version 0.2.0, and VASP is version 6.6.1, in our patched build r10. PET-MAD gives forces in two ways, as the gradient of its energy and by a quicker direct prediction, which needn't agree with it. This cell was quenched with the gradient, and the glasses in the method's own check against measurements with the direct forces. The optical permittivity is from r²SCAN in VASP.", "check_against_measurements": {"summary": "This method failed its check, against 20 barriers for holes by photoemission on MoS₂ and WS₂ of one or more layers. A change of insulator was 1.31 eV off (root mean square), where 0.5 was allowed and predicting no change gives 1.28. The values were 1.0 eV off, and the worst, one each of TiO₂ and ZnO, 2.5 eV. Three changes of channel on silica were 0.95 eV off, against 0.57. Six conduction edges by internal photoemission were from 0.4 eV too low to 1.4 eV too high. These figures are from before hydrogen was tethered to the anions in the melt. The channel's gap, which the barrier for electrons subtracts, is unchecked, as are the density, the permittivity and the bonds.", "properties": {}}, "caveats": ["By our own rule, a cell is partly crystallised if its cations' strongest Bragg peak is over half a perfect crystal's. Glassy ones have 0.15 to 0.4 of it, and some lie between.", "The hybrid's gaps of these glasses can miss those of real films by about 2 eV either way. Silica's is 9.9 eV against a measured 8.9 (Afanas'ev and Stesmans, 2000)."], "quench_ps": 14.4, "partly_crystallised": false, "density_g_cm3": 3.251, "optical_permittivity_zz": 4.279, "gap_ev": {"r2scan": 3.494, "hse06": 4.726, "dielectric_dependent_pbe0": 5.334, "dielectric_dependent_pbe0_with_vibrations": 5.065}, "cations": {"Al": {"anions_around": 4.5, "median_bond_angstrom": 1.777}, "Ti": {"anions_around": 5.156, "median_bond_angstrom": 1.915}}, "largest_force_left_ev_angstrom": 0.048, "structure_from_learned_potential": {"lattice_angstrom": [[11.544, 0.0, 0.0], [0.0, 11.544, 0.0], [0.0, 0.0, 11.544]], "sites_fractional": [["Al", 0.0987, 0.4272, 0.9202], ["O", 0.0365, 0.2463, 0.2553], ["O", 0.9635, 0.3794, 0.8266], ["O", 0.9768, 0.681, 0.6663], ["O", 0.5532, 0.3269, 0.7121], ["O", 0.548, 0.0948, 0.6478], ["Ti", 0.96, 0.3677, 0.195], ["Al", 0.8921, 0.6435, 0.2995], ["O", 0.9946, 0.1554, 0.7257], ["Ti", 0.0235, 0.8727, 0.3625], ["O", 0.8392, 0.0, 0.5748], ["O", 0.1468, 0.4659, 0.4345], ["Ti", 0.3591, 0.4237, 0.0583], ["Ti", 0.8892, 0.8846, 0.0731], ["O", 0.6443, 0.853, 0.4463], ["O", 0.3403, 0.058, 0.5488], ["O", 0.8264, 0.5089, 0.9221], ["Ti", 0.1119, 0.1236, 0.3293], ["O", 0.9148, 0.269, 0.5292], ["O", 0.7456, 0.7039, 0.5865], ["Ti", 0.3482, 0.6284, 0.2465], ["Al", 0.7, 0.039, 0.6478], ["O", 0.2499, 0.9623, 0.0959], ["O", 0.8321, 0.3532, 0.3335], ["Al", 0.4839, 0.3733, 0.3189], ["Ti", 0.0895, 0.8065, 0.6707], ["O", 0.4026, 0.324, 0.2018], ["O", 0.9666, 0.03, 0.3663], ["O", 0.2261, 0.8479, 0.5869], ["O", 0.7181, 0.1727, 0.5561], ["O", 0.2487, 0.1371, 0.2633], ["O", 0.4982, 0.7231, 0.7125], ["O", 0.9792, 0.5169, 0.2457], ["O", 0.3308, 0.594, 0.601], ["Ti", 0.0085, 0.0556, 0.8453], ["Ti", 0.6622, 0.7509, 0.7208], ["O", 0.4539, 0.076, 0.1488], ["O", 0.7508, 0.6278, 0.2483], ["O", 0.7016, 0.2774, 0.9197], ["Ti", 0.1274, 0.5684, 0.3177], ["Ti", 0.9871, 0.3055, 0.6764], ["O", 0.901, 0.4586, 0.6441], ["Ti", 0.5448, 0.2866, 0.8594], ["O", 0.6471, 0.5908, 0.0462], ["O", 0.2762, 0.1572, 0.7224], ["O", 0.0262, 0.8828, 0.1664], ["Ti", 0.8539, 0.3516, 0.9572], ["Al", 0.1646, 0.8362, 0.1148], ["O", 0.468, 0.8654, 0.0351], ["O", 0.0641, 0.5658, 0.8529], ["Al", 0.7196, 0.3225, 0.234], ["Ti", 0.4725, 0.8024, 0.8911], ["Ti", 0.8568, 0.1096, 0.4753], ["Ti", 0.3008, 0.9323, 0.4683], ["O", 0.436, 0.5412, 0.1337], ["Ti", 0.8412, 0.4147, 0.4885], ["O", 0.4174, 0.8141, 0.5101], ["O", 0.3328, 0.3417, 0.534], ["Ti", 0.2089, 0.6537, 0.9025], ["Ti", 0.8847, 0.7134, 0.5326], ["Ti", 0.7693, 0.1151, 0.9215], ["O", 0.7454, 0.0596, 0.3703], ["Ti", 0.4145, 0.0601, 0.7157], ["O", 0.224, 0.529, 0.2019], ["O", 0.2348, 0.4979, 0.9749], ["O", 0.6121, 0.428, 0.2508], ["O", 0.1305, 0.3322, 0.6352], ["O", 0.6477, 0.0472, 0.9999], ["O", 0.7842, 0.9521, 0.1688], ["O", 0.7948, 0.6655, 0.797], ["O", 0.0127, 0.3873, 0.0431], ["O", 0.815, 0.3499, 0.1176], ["O", 0.4096, 0.4946, 0.371], ["O", 0.1425, 0.0846, 0.9144], ["O", 0.0395, 0.7104, 0.3092], ["O", 0.3891, 0.9231, 0.3272], ["Ti", 0.3529, 0.7382, 0.648], ["O", 0.29, 0.7654, 0.1803], ["O", 0.258, 0.6472, 0.382], ["Ti", 0.3832, 0.9215, 0.1548], ["Ti", 0.2381, 0.2276, 0.5806], ["O", 0.1376, 0.752, 0.9931], ["O", 0.8571, 0.7983, 0.3659], ["O", 0.2092, 0.7226, 0.7513], ["O", 0.5908, 0.9132, 0.2483], ["O", 0.1661, 0.9414, 0.3704], ["O", 0.012, 0.8324, 0.519], ["O", 0.1793, 0.3163, 0.8548], ["O", 0.5076, 0.6921, 0.2819], ["O", 0.9081, 0.1956, 0.9421], ["O", 0.842, 0.746, 0.0319], ["O", 0.6965, 0.4028, 0.5291], ["O", 0.6684, 0.8973, 0.6985], ["O", 0.3647, 0.6922, 0.9114], ["Ti", 0.2557, 0.1939, 0.889], ["Ti", 0.6142, 0.5851, 0.1913], ["O", 0.0438, 0.9186, 0.7636], ["O", 0.4398, 0.1628, 0.8554], ["O", 0.7545, 0.0986, 0.7762], ["O", 0.4656, 0.3909, 0.9478], ["Ti", 0.2973, 0.4925, 0.4839], ["O", 0.6593, 0.1902, 0.1976], ["Ti", 0.7381, 0.9127, 0.3298], ["Ti", 0.5126, 0.8242, 0.3737], ["Ti", 0.5999, 0.2735, 0.5619], ["Al", 0.7469, 0.6551, 0.9482], ["O", 0.5303, 0.2751, 0.4241], ["O", 0.4081, 0.9189, 0.7847], ["O", 0.1386, 0.167, 0.4736], ["O", 0.8884, 0.5778, 0.4447], ["Al", 0.3483, 0.1875, 0.1642], ["O", 0.2961, 0.2515, 0.036], ["O", 0.8903, 0.9814, 0.9443], ["Ti", 0.9168, 0.5522, 0.779], ["Ti", 0.6195, 0.051, 0.1508], ["O", 0.6267, 0.7542, 0.8891]]}, "structure_after_r2scan": {"lattice_angstrom": [[11.603, 0.2, -0.067], [0.2, 11.131, 0.005], [-0.067, 0.005, 11.723]], "sites_fractional": [["Al", 0.0938, 0.4304, 0.9223], ["O", 0.0351, 0.2387, 0.2493], ["O", 0.9646, 0.3813, 0.8269], ["O", 0.9736, 0.6824, 0.6635], ["O", 0.5517, 0.3423, 0.7128], ["O", 0.5508, 0.1074, 0.6486], ["Ti", 0.9567, 0.3635, 0.1904], ["Al", 0.8907, 0.6434, 0.3029], ["O", 0.9964, 0.155, 0.7233], ["Ti", 0.0271, 0.8709, 0.3642], ["O", 0.8315, 0.9848, 0.5651], ["O", 0.1547, 0.4505, 0.4252], ["Ti", 0.357, 0.4266, 0.0618], ["Ti", 0.8906, 0.8841, 0.0786], ["O", 0.6454, 0.8712, 0.4497], ["O", 0.3458, 0.059, 0.5532], ["O", 0.8182, 0.5088, 0.9156], ["Ti", 0.1178, 0.1213, 0.3336], ["O", 0.9174, 0.2699, 0.5289], ["O", 0.7425, 0.7008, 0.5894], ["Ti", 0.3491, 0.6268, 0.2515], ["Al", 0.7006, 0.0372, 0.6452], ["O", 0.2513, 0.9727, 0.1001], ["O", 0.8305, 0.3495, 0.3315], ["Al", 0.4899, 0.3665, 0.3157], ["Ti", 0.09, 0.8035, 0.6677], ["O", 0.4065, 0.3219, 0.1997], ["O", 0.9681, 0.0324, 0.3726], ["O", 0.2277, 0.8497, 0.5871], ["O", 0.724, 0.1782, 0.5666], ["O", 0.253, 0.1446, 0.2718], ["O", 0.4959, 0.7145, 0.7146], ["O", 0.9787, 0.5131, 0.2475], ["O", 0.3316, 0.5877, 0.597], ["Ti", 0.0071, 0.057, 0.8463], ["Ti", 0.6581, 0.7469, 0.7217], ["O", 0.4526, 0.0727, 0.146], ["O", 0.7494, 0.6284, 0.2535], ["O", 0.7002, 0.2746, 0.9143], ["Ti", 0.1301, 0.5599, 0.3132], ["Ti", 0.9881, 0.3101, 0.6749], ["O", 0.8929, 0.4614, 0.6452], ["Ti", 0.5431, 0.2959, 0.8567], ["O", 0.6493, 0.5944, 0.0507], ["O", 0.2756, 0.1535, 0.7257], ["O", 0.0279, 0.8876, 0.1695], ["Ti", 0.8527, 0.3496, 0.9551], ["Al", 0.1646, 0.8459, 0.1135], ["O", 0.4689, 0.8579, 0.0414], ["O", 0.0579, 0.5747, 0.8559], ["Al", 0.7226, 0.3134, 0.2309], ["Ti", 0.4691, 0.8002, 0.8954], ["Ti", 0.8572, 0.1098, 0.4787], ["Ti", 0.3038, 0.9319, 0.4713], ["O", 0.4367, 0.545, 0.1359], ["Ti", 0.8355, 0.4159, 0.4846], ["O", 0.4205, 0.81, 0.5099], ["O", 0.3402, 0.3336, 0.5378], ["Ti", 0.2069, 0.6578, 0.9027], ["Ti", 0.879, 0.7206, 0.5335], ["Ti", 0.7678, 0.1061, 0.9166], ["O", 0.7484, 0.0803, 0.368], ["Ti", 0.4194, 0.0639, 0.7166], ["O", 0.2299, 0.5215, 0.2008], ["O", 0.2281, 0.5018, 0.9783], ["O", 0.6137, 0.4238, 0.2497], ["O", 0.1309, 0.3381, 0.6357], ["O", 0.6468, 0.0351, 0.9875], ["O", 0.7825, 0.9564, 0.1704], ["O", 0.7985, 0.6802, 0.8018], ["O", 0.0076, 0.3872, 0.0404], ["O", 0.8137, 0.3429, 0.1143], ["O", 0.412, 0.4903, 0.3704], ["O", 0.1427, 0.083, 0.9119], ["O", 0.0366, 0.7071, 0.309], ["O", 0.3917, 0.9274, 0.3301], ["Ti", 0.353, 0.7338, 0.6478], ["O", 0.2859, 0.7674, 0.1829], ["O", 0.2526, 0.6455, 0.3807], ["Ti", 0.3829, 0.9172, 0.1583], ["Ti", 0.2387, 0.2259, 0.5835], ["O", 0.1393, 0.7676, 0.9886], ["O", 0.8561, 0.8027, 0.3676], ["O", 0.2108, 0.7172, 0.7484], ["O", 0.595, 0.9132, 0.2498], ["O", 0.1694, 0.9398, 0.3694], ["O", 0.0176, 0.8285, 0.5161], ["O", 0.1811, 0.3208, 0.8536], ["O", 0.5051, 0.6938, 0.2852], ["O", 0.9082, 0.1901, 0.934], ["O", 0.8424, 0.7422, 0.038], ["O", 0.6923, 0.4087, 0.5249], ["O", 0.654, 0.8974, 0.6959], ["O", 0.3629, 0.6889, 0.9121], ["Ti", 0.2568, 0.1925, 0.8901], ["Ti", 0.6155, 0.5867, 0.1927], ["O", 0.0399, 0.9152, 0.7611], ["O", 0.4419, 0.1691, 0.8529], ["O", 0.7665, 0.0823, 0.7736], ["O", 0.4611, 0.3977, 0.9493], ["Ti", 0.3002, 0.4859, 0.4798], ["O", 0.6566, 0.1849, 0.1831], ["Ti", 0.7384, 0.9253, 0.3329], ["Ti", 0.5174, 0.8288, 0.3772], ["Ti", 0.597, 0.277, 0.5651], ["Al", 0.7459, 0.6579, 0.9506], ["O", 0.5366, 0.2688, 0.4243], ["O", 0.4088, 0.9213, 0.7902], ["O", 0.1404, 0.1654, 0.4767], ["O", 0.8883, 0.5798, 0.4467], ["Al", 0.3443, 0.1862, 0.1647], ["O", 0.2928, 0.2528, 0.0371], ["O", 0.8951, 0.9753, 0.9489], ["Ti", 0.9145, 0.5575, 0.7778], ["Ti", 0.6171, 0.0427, 0.1372], ["O", 0.6225, 0.751, 0.8891]]}, "run_times": ["r²SCAN and HSE06 on the channel in our DFT code, 2 runs (3 to 12 atoms): 10 to 58 s each on 16 vCPUs (AMD EPYC).", "melt and quench of the film with PET-MAD, 16 runs (128 atoms): 1,087 to 7,118 s each on 4 vCPUs (AMD EPYC, Intel Xeon).", "relaxation of the sheet on the film with PET-MAD and D3, 16 runs (164 atoms): 238 to 1,160 s each on 4 vCPUs (AMD EPYC, Intel Xeon).", "r²SCAN+rVV10 relaxation of the stack in our DFT code, 16 runs (164 atoms): 81 to 197 s each on 16 vCPUs (AMD EPYC, Intel Xeon).", "melt, quench and vibrations of the glass with PET-MAD, on its energy's gradient, 6 runs (116 atoms): 3,878 to 4,154 s each on 4 vCPUs (AMD EPYC).", "r²SCAN relaxation of the glass in our DFT code, 6 runs (116 atoms): 166 to 371 s each on 16 vCPUs (AMD EPYC).", "levels of the glass in our DFT code, once with HSE06 and twice with dielectric-dependent PBE0, 6 runs (116 atoms): 384 to 989 s each on 16 vCPUs (AMD EPYC, Intel Xeon)."]}